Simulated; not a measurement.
{"formula": "Pd2ZrSn", "space_group": "Fm-3m", "property": "relaxed structure and ground state", "method": {"name": "vdW-DF-cx", "program": "VASP 6.6.1", "in_general": "The crystal is relaxed with density functional theory in VASP, a plane-wave PAW code, using vdW-DF-cx, a nonlocal van der Waals functional, with spin. DFT starts from a learned potential's guess (PET-MAD or PET-OMat) where that lies near the starting structure, and from the starting structure too where the guess goes far. A few collinear magnetic orders are tried wherever a moment survives, and the relaxation keeps the starting symmetry unless such an order lowers it. All this is at 0 K, for perfectly ordered crystals, without zero-point energy, spin–orbit coupling or a Hubbard U. VASP gives the energies, forces and stresses, and our own optimiser moves the atoms and the cell, with the stress corrected for the finite cutoff."}, "values": {"volume_Å3_per_atom": 17.62, "density_g_per_cm3": 9.96, "formation_energy_eV_per_atom": -0.766, "band_gap_eV": 0.0, "magnetic_order": "none"}, "structure": {"cell": {"a": 6.556}, "sites": [["Pd", "8c", 0.25, 0.25, 0.25], ["Zr", "4a", 0, 0, 0], ["Sn", "4b", 0.5, 0.5, 0.5]], "relaxed_in": "vdW-DF-cx", "starting_structure": "a calculated one from the Materials Cloud three-dimensional crystals database, as copied in the data set Massive Atomic Diversity", "before_relaxation": {"space_group": "Fm-3m", "cell": {"a": 6.542}, "sites": [["Pd", "8c", 0.25, 0.25, 0.25], ["Zr", "4a", 0, 0, 0], ["Sn", "4b", 0.5, 0.5, 0.5]]}}, "notes_on_the_results": {"notes": ["Relaxed Pd₂ZrSn: space group Fm-3m, 4 atoms in the primitive cell, 17.62 Å³ per atom, 9.96 g/cm³", "Neighbours: Pd has 4 Sn at 2.84 Å, 4 Zr at 2.84 Å and 6 Pd at 3.28 Å. Zr has 8 Pd at 2.84 Å and 6 Sn at 3.28 Å. Sn has 8 Pd at 2.84 Å and 6 Zr at 3.28 Å.", "Formation energy: −0.766 eV per atom, from fcc Pd (space group Fm-3m), hcp Zr (space group P6_3/mmc) and white Sn (space group I4_1/amd; vdW-DF-cx puts this form 56 meV per atom lower than grey Sn).", "Magnetism: no moments. No lower state came from starting with parallel spins.", "Band gap (vdW-DF-cx): none, so it is a metal. The density of states at the Fermi level, averaged over about 0.1 eV, is 0.43 per eV per atom."]}, "run_times": {"this_calculation": ["VASP, vdW-DF-cx single point, 3 runs (4 atoms, light settings): from 15 s (7×7×7 k-mesh) to 31 s (7×7×7 k-mesh, spin-polarised) on 16 vCPUs (AMD EPYC), summing to 71 s.", "The learned potential PET-OMat, finite-difference Hessian to precondition DFT's relaxation, 2 runs (4 atoms): 9 to 11 s each on 4 vCPUs (AMD EPYC).", "VASP, vdW-DF-cx relaxation, 2 runs (4 atoms, 3 steps): 49 s (7×7×7 k-mesh) and 2.2 min (12×12×12 k-mesh) on 16 vCPUs (AMD EPYC).", "VASP, vdW-DF-cx single point with band energies (4 atoms, 9×9×9 k-mesh, bands at 72 k-points): 42 s on 16 vCPUs (AMD EPYC).", "Together these used 80 vCPU-minutes."]}}